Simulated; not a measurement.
{"formula": "Sr4IrO6", "space_group": "R-3c", "property": "magnetic ordering temperature, exchange couplings and magnons", "method": {"name": "r²SCAN fit to collinear orders' energies, with a classical Monte Carlo", "program": "The DFT code and UppASD 6.0.2", "known_error": "On insulators in our tests, it came within a quarter of the measured ordering temperature for 8 of 17, and was mostly too high."}, "notes": ["These values belong to the calculated collinear order, which may well not be the real one, and another order would have others.", "The Curie–Weiss temperature is much rougher than an ordering temperature, and can have the wrong sign where couplings compete.", "With the same couplings, quantum spins S would have mean-field and Curie–Weiss temperatures (S + 1)/S times as large as these classical ones.", "The values leave out spin–orbit coupling.", "The remaining notes are on the crystal's structure and ground state.", "The ground state's two gaps alone don't show whether spin–orbit coupling has inverted the bands.", "The magnetic orders were compared without spin–orbit coupling, which is strong on Ir, and can change which is lowest.", "r²SCAN can choose the wrong magnetic order, or give one to a crystal that really has none."], "caution": "Some of these results are doubtful; see the notes after them.", "values": {"curie_temperature_K": null}, "structure": {"cell": {"a": 9.759, "c": 11.85}, "sites": [["Sr", "6a", 0, 0, 0.25], ["Sr", "18e", 0.3659, 0, 0.25], ["Ir", "6b", 0, 0, 0], ["O", "36f", 0.0269, 0.1846, 0.4008]], "relaxed_in": "r²SCAN", "starting_structure": "a measured one from the Crystallography Open Database"}, "ground_state": {"method": "r²SCAN", "program": "dft", "energy_above_hull_meV_per_atom": 0, "magnetic_order": "ferromagnetic", "kind_of_order_is_decided_in_this_method": false}, "notes_on_the_results": {"notes": ["The fit is too poor for any of the figures below to be given as a value. Such a misfit comes from couplings of more than two spins, from orbitals that are filled differently in different orders, or from longer couplings than could be fitted.", "The couplings are from the energies of collinear orders, with the relaxed crystal held. 10 runs were made, in cells of up to 44 atoms, of which 1 is left out, for moments that changed their sizes or directions. The k-meshes have 27 to 54 points.", "They are fitted to E = −Σ J e·e over pairs of unit vectors, so a positive J favours parallel spins. There are 3 couplings, out to 6.9 Å, which take in those of longer bonds. Of the couplings, 2 are too small to tell from none, and taken as none. The fit misses the energies by 12 meV per spin, where those energies span 44 meV per spin. The spins are Ir 1.0 μB, by the orders' net moments.", "The chief couplings in meV, each with the first atom's number of such neighbours: Ir–Ir +4.87 (6 at 5.97 Å).", "All of one atom's couplings add up to: Ir +29.2 meV.", "In the model this order is stable against every small turn, so no spiral, canting or other order lies lower.", "In a classical Monte Carlo (UppASD) it orders at 82 K, against 113 K in mean field. The Curie–Weiss temperature is +113 K.", "Magnons, by UppASD's linear spin-wave theory without anisotropy: their band is 117 meV wide, and the stiffness D of ħω = Dq² is 291 meV Å², the geometric mean of three principal values that run from 110 to 460. That is an exchange stiffness A of 0.71 pJ/m.", "The remaining notes are on the crystal's structure and ground state.", "The magnetic order is undecided, since the lowest states are too close to rank with confidence.", "A distortion to a lower symmetry strains the crystal by up to 0.9% and shifts atoms by up to 0.04 Å, which is averaged out in the structure that is given.", "Without a U, the gap in r²SCAN of a compound with moments on an open d shell can be several times too narrow."]}, "run_times": {"this_property": ["r²SCAN single point, 9 runs (spin-polarised): from 12 s (22 atoms, 54 k-points) to 1.8 min (44 atoms, 36 k-points) on 16 vCPUs (AMD EPYC), summing to 8.0 min.", "r²SCAN single point (22 atoms, 54 k-points, spin-polarised): 22 s on 4 vCPUs (AMD EPYC).", "UppASD, classical Heisenberg Monte Carlo temperature scan with the model's ground state and spin waves (2 spins and 6 couplings per cell, supercells of some thousands of spins): 14 s on 16 vCPUs (Intel Xeon).", "Together these used 2.2 vCPU-hours."]}}